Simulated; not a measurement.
{"formula": "V6RhGe", "space_group": "Pm-3", "property": "plasma frequency and Fermi velocity", "method": {"name": "r²SCAN", "program": "The DFT code and BoltzTraP2 26.3.1", "known_error": "In our tests on 28 metals, its plasma frequencies missed the measured ones by 13% in the median and were mostly too high, most of all in the magnets Fe and FeSn, at 1.7 and 2.6 times the measured."}, "notes": ["BoltzTraP2 interpolated the bands from 791 irreducible k-points. The sums over the Fermi surface are at 300 K, without spin–orbit coupling. The plasma frequency is Drude's, unscreened. All electrons are taken to have one mean free path λ, which isn't calculated. Correlations that make electrons heavier are left out."], "structure": {"cell": {"a": 4.742}, "sites": [["V", "6f", 0.248, 0, 0.5], ["Rh", "1a", 0, 0, 0], ["Ge", "1b", 0.5, 0.5, 0.5]], "relaxed_in": "r²SCAN", "starting_structure": "a calculated one, made by putting other elements into a structure from the Materials Project or the Crystallography Open Database and relaxing it with the learned potential PET-OMat"}, "values": {"plasma_frequency_eV": 2.92, "rms_fermi_velocity_1e5_m_per_s": 1.95, "resistivity_times_mean_free_path_1e-16_ohm_m2": 12.7}, "ground_state": {"method": "r²SCAN", "program": "dft", "energy_above_hull_meV_per_atom": 27, "magnetic_order": "none"}, "notes_on_the_results": {"notes": ["On their own k-mesh, these sums have 1.14 states per eV and atom at the Fermi level."]}, "run_times": {"this_property": ["r²SCAN single point with band energies, 2 runs (8 atoms, 432 k-points): 10 s (bands at 48 k-points) and 13 s (bands at 121 k-points) on 4 vCPUs (AMD EPYC).", "r²SCAN single point with band energies, 5 runs (8 atoms, 432 k-points): from 10 s (bands at 320 k-points) to 16 s (bands at 791 k-points) on 16 vCPUs (AMD EPYC), summing to 57 s.", "BoltzTraP2, band interpolation and Boltzmann transport, 4 runs (8 atoms, 6 bands): from 5 s (48 irreducible k-points) to 12 s (791 irreducible k-points) on 4 vCPUs (AMD EPYC), summing to 28 s.", "Together these used 19 vCPU-minutes."]}}